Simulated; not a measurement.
{"formula": "CaAu2GeSe4", "space_group": "I222", "property": "phonon spectrum", "method": {"name": "harmonic phonons by finite displacements in r²SCAN+rVV10", "program": "Our DFT code for the forces and phonopy 4.13 for the interpolation, with our own scripts for the force constants and sums", "known_error": "In our tests of r²SCAN, 11 of 136 crystals with a measured structure had an imaginary mode, and in 7 crystals whose lowest mode was at 20i to 73i cm⁻¹, VASP's lay within 9 cm⁻¹ of it."}, "notes": ["The force constants are from frozen waves at 5 distinct wavevectors, on a superlattice that is at least 13 Å across.", "The LO–TO splitting is from Born charges and ε∞ found by perturbation theory in our DFT code with r²SCAN.", "The optical frequencies at Γ are without the shift of the longitudinal modes.", "The zone's boundary is listed only where a wave doubles the cell.", "The dispersion's lines are in the reciprocal axes of the conventional cell, and run from Γ up to the wave that doubles the primitive cell. A point with * is interpolated, which is least sure for the lowest branches, and can make a real mode imaginary. At ζ = 0 the longitudinal modes have their shift for that direction.", "A negative frequency is an imaginary one.", "Wavevectors q are in the reciprocal axes of the conventional cell.", "The values leave out spin–orbit coupling.", "The remaining notes are on the crystal's structure and ground state.", "The gap in r²SCAN+rVV10 is typically 20 to 30% too narrow, by our tests."], "caution": "Some of these results are doubtful; see the notes after them.", "values": {"has_imaginary_modes": true, "most_imaginary_frequency_cm-1": -52, "most_imaginary_at": "q = (0, 0, 1)", "highest_frequency_cm-1": 288, "optical_frequencies_at_gamma_cm-1": [22, 26, 52, 61, 62, 66, 72, 115, 126, 134, 152, 158, 190, 193, 196, 218, 225, 232, 255, 273, 276], "highest_longitudinal_frequency_at_gamma_cm-1": 280, "frequencies_at_zone_boundary_cm-1": {"q = (0, 0, 1)": [-52, -34, 28, 40, 47, 48, 61, 61, 74, 75, 120, 128, 138, 158, 164, 181, 190, 208, 217, 226, 229, 260, 283, 288], "q = (1/2, 0, 1/2)": [-42, 22, 29, 39, 47, 50, 53, 61, 62, 64, 106, 131, 132, 158, 166, 194, 196, 199, 216, 224, 231, 266, 277, 283], "q = (1/2, 1/2, 0)": [-31, -18, 33, 45, 47, 48, 56, 60, 69, 81, 90, 108, 148, 156, 167, 190, 198, 201, 224, 226, 233, 263, 273, 282], "q = (0, 1/2, 1/2)": [-29, -12, 29, 31, 40, 46, 61, 63, 72, 91, 94, 118, 146, 156, 165, 187, 190, 201, 228, 229, 235, 260, 275, 279]}, "dispersion_cm-1": {"(ζ, 0, 0)": {"ζ = 0": [0, 0, 0, 22, 35, 52, 61, 62, 66, 72, 115, 125, 134, 158, 158, 190, 193, 196, 218, 229, 232, 271, 273, 276], "ζ = 1/4*": [-28, 23, 28, 35, 40, 50, 57, 61, 62, 64, 107, 128, 132, 159, 161, 190, 196, 199, 217, 229, 229, 270, 274, 278], "ζ = 1/2*": [-44, 5, 32, 42, 46, 50, 51, 53, 61, 70, 106, 131, 131, 160, 164, 191, 198, 201, 216, 224, 231, 267, 278, 282], "ζ = 3/4*": [-50, -27, 27, 39, 46, 47, 53, 63, 63, 78, 115, 131, 136, 159, 164, 188, 194, 201, 216, 225, 231, 263, 282, 285], "ζ = 1": [-52, -34, 28, 40, 47, 48, 61, 61, 74, 75, 120, 128, 138, 158, 164, 181, 190, 208, 217, 226, 229, 260, 283, 288]}, "(0, ζ, 0)": {"ζ = 0": [0, 0, 0, 22, 26, 52, 61, 62, 66, 72, 115, 126, 134, 152, 158, 190, 193, 196, 225, 232, 250, 255, 273, 280], "ζ = 1/4*": [-16, -3, 19, 26, 29, 49, 61, 62, 72, 74, 106, 116, 145, 153, 162, 189, 191, 200, 226, 231, 247, 256, 274, 280], "ζ = 1/2*": [-36, -21, 30, 31, 35, 47, 62, 63, 73, 84, 97, 117, 147, 155, 166, 185, 190, 204, 226, 230, 238, 257, 277, 282], "ζ = 3/4*": [-48, -31, 28, 38, 43, 48, 61, 62, 73, 76, 119, 119, 142, 157, 165, 182, 190, 207, 224, 226, 230, 259, 281, 286], "ζ = 1": [-52, -34, 28, 40, 47, 48, 61, 61, 74, 75, 120, 128, 138, 158, 164, 181, 190, 208, 217, 226, 229, 260, 283, 288]}, "(0, 0, ζ)": {"ζ = 0": [0, 0, 0, 26, 38, 52, 61, 62, 66, 72, 115, 125, 134, 152, 167, 190, 193, 196, 218, 225, 233, 255, 276, 279], "ζ = 1/4*": [-13, 15, 18, 27, 30, 51, 61, 62, 67, 71, 116, 126, 135, 153, 166, 191, 191, 198, 218, 226, 232, 256, 277, 279], "ζ = 1/2*": [-30, -20, 26, 31, 38, 50, 60, 62, 71, 71, 117, 127, 138, 156, 164, 186, 191, 202, 217, 228, 230, 259, 280, 281], "ζ = 3/4*": [-47, -30, 27, 38, 46, 48, 60, 61, 73, 74, 119, 128, 138, 157, 164, 182, 190, 206, 217, 227, 229, 260, 282, 286], "ζ = 1": [-52, -34, 28, 40, 47, 48, 61, 61, 74, 75, 120, 128, 138, 158, 164, 181, 190, 208, 217, 226, 229, 260, 283, 288]}}, "density_of_states": {"bin_width_cm-1": 20, "percent_of_modes": [1, 8, 13, 12, 2, 6, 3, 7, 4, 10, 3, 11, 1, 8, 4], "percent_imaginary": 6.7}, "mean_frequency_cm-1": null, "zero_point_energy_meV_per_atom": null, "vibrational_entropy_J_per_K_mol_atoms": null, "isochoric_heat_capacity_J_per_K_mol_atoms": null}, "structure": {"cell": {"a": 6.584, "b": 7.136, "c": 8.773}, "sites": [["Ca", "2a", 0, 0, 0], ["Au", "4h", 0.5, 0.2866, 0], ["Ge", "2d", 0, 0.5, 0], ["Se", "8k", 0.2004, 0.3049, 0.1622]], "relaxed_in": "r²SCAN+rVV10", "starting_structure": "a calculated one from the Alexandria database"}, "ground_state": {"method": "r²SCAN+rVV10", "program": "our DFT code", "energy_above_hull_meV_per_atom": 68, "magnetic_order": "none"}, "notes_on_the_results": {"notes": ["There are imaginary modes at 4 of the 5 wavevectors that were calculated. The lowest calculated mode is 52i cm⁻¹ at the zone-boundary point q = (0, 0, 1). It has 53% of its kinetic energy on Se and 45% on Ca. Ca moves furthest. So the crystal would distort at 0 K, unless zero-point motion prevents it. Heat can make such a structure stable, which harmonic phonons can't show.", "The sums over the modes don't count as values, since they need every mode to be real. With every imaginary mode, which is 6.7% of all, taken as a real one of the same size, the sums over the zone give a mean frequency of 135 cm⁻¹, a zero-point energy of 25.1 meV per atom, and at 298 K an entropy of 43.4 and a heat capacity of 23.8 J/(K·mol of atoms). The lowest gap in the spectrum runs from 167 to 181 cm⁻¹."]}, "run_times": {"this_property": ["Our DFT code, r²SCAN+rVV10 single point (8 atoms, 128 k-points): 19 s on 4 vCPUs (AMD EPYC).", "Our DFT code, r²SCAN+rVV10 single point, 57 runs: from 10 s (8 atoms, 128 k-points) to 22 s (16 atoms, 64 k-points) on 16 vCPUs, summing to 16 min.", "Our DFT code, r²SCAN DFPT permittivity and Born charges with their ground state (8 atoms, 5×5×5 k-mesh, further k-points of its own for the field's response): 35 s on 16 vCPUs (AMD EPYC).", "phonopy, phonon spectrum and thermal properties from given force constants (8 atoms): 3 s on 4 vCPUs (Intel Xeon).", "phonopy, phonon density of states from given force constants (8 atoms): 2 s on 4 vCPUs (Intel Xeon).", "phonopy, phonon dispersion from given force constants (8 atoms): 1 s on 4 vCPUs (Intel Xeon).", "Together these used 4.5 vCPU-hours."]}}